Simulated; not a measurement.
{"formula": "Na3GaF6", "space_group": "P2_1/c", "property": "phonon spectrum", "method": {"name": "harmonic phonons by finite displacements in r²SCAN", "program": "The DFT code for the forces and phonopy 4.13 for the interpolation, with our own scripts for the force constants and sums", "known_error": "In our tests of r²SCAN on insulators without moments, the highest optical frequency at Γ, without any longitudinal shift, was typically 1.3% from the measured one (91 crystals) and the entropy at 298 K 1.2% (62), with nine in ten within about 6 and 4%, but one soft polar mode was 30% too low."}, "notes": ["The force constants are from frozen waves at 8 distinct wavevectors, on a superlattice that is at least 10 Å across.", "The LO–TO splitting is from Born charges and ε∞ found by perturbation theory with r²SCAN.", "The optical frequencies at Γ are without the shift of the longitudinal modes.", "The sums over the modes are given whether or not the crystal survives to each temperature, and leave out anharmonicity and thermal expansion.", "An instability between the calculated wavevectors could be missed, as could a weak one to a uniform strain.", "The Debye temperature is that of a Debye spectrum with the same mean frequency, and can lie far from the usual one, which rests on the sound waves.", "The dispersion's lines are in the reciprocal axes of the conventional cell, and run from Γ up to the wave that doubles the primitive cell. A point with * is interpolated, which is least sure for the lowest branches, and can make a real mode imaginary. At ζ = 0 the longitudinal modes have their shift for that direction.", "Wavevectors q are in the reciprocal axes of the conventional cell.", "The remaining notes are on the crystal's structure and ground state.", "The gap of a halide in r²SCAN is typically 25 to 35% too narrow, by our tests."], "structure": {"cell": {"a": 5.418, "b": 5.68, "c": 9.478, "beta": 124.32}, "sites": [["Na", "2a", 0, 0, 0], ["Na", "4e", 0.2255, 0.0613, 0.7449], ["Ga", "2d", 0.5, 0, 0.5], ["F", "4e", 0.1636, 0.1774, 0.4479], ["F", "4e", 0.2608, 0.7232, 0.4281], ["F", "4e", 0.3928, 0.0547, 0.2745]], "relaxed_in": "r²SCAN", "starting_structure": "a calculated one from the Open Quantum Materials Database"}, "values": {"has_imaginary_modes": false, "highest_frequency_cm-1": 565, "optical_frequencies_at_gamma_cm-1": [72, 72, 82, 89, 92, 120, 125, 136, 137, 140, 150, 151, 151, 162, 168, 169, 170, 177, 200, 201, 204, 209, 212, 214, 215, 221, 227, 238, 243, 251, 252, 265, 276, 278, 288, 290, 296, 296, 307, 312, 314, 316, 332, 334, 353, 383, 391, 395, 438, 474, 480, 486, 495, 509, 513, 537, 539], "highest_longitudinal_frequency_at_gamma_cm-1": 565, "frequencies_at_zone_boundary_cm-1": {"q = (1/2, 0, 0)": [48, 66, 67, 78, 79, 86, 90, 94, 112, 115, 117, 132, 144, 144, 145, 154, 156, 162, 175, 180, 192, 193, 196, 204, 208, 210, 220, 225, 228, 242, 247, 248, 248, 249, 261, 267, 290, 292, 296, 298, 303, 304, 304, 307, 336, 339, 343, 353, 395, 401, 410, 411, 474, 475, 480, 493, 540, 544, 546, 546], "q = (0, 0, 1/2)": [51, 51, 59, 59, 76, 76, 93, 93, 109, 109, 135, 135, 148, 148, 163, 163, 170, 170, 182, 182, 189, 189, 201, 201, 205, 205, 214, 214, 232, 232, 243, 243, 249, 249, 272, 272, 284, 284, 300, 300, 310, 310, 315, 315, 324, 324, 348, 348, 390, 390, 409, 409, 482, 482, 502, 502, 531, 531, 541, 541], "q = (1/2, 0, 1/2)": [64, 64, 74, 74, 84, 84, 101, 101, 107, 107, 113, 113, 135, 135, 148, 148, 168, 168, 174, 174, 190, 190, 196, 196, 221, 221, 231, 231, 234, 234, 237, 237, 247, 247, 266, 266, 282, 282, 298, 298, 303, 303, 309, 309, 335, 335, 355, 355, 398, 398, 411, 411, 476, 476, 491, 491, 537, 537, 546, 546], "q = (1/2, 1/2, 0)": [64, 64, 82, 82, 97, 97, 105, 105, 110, 110, 112, 112, 132, 132, 144, 144, 158, 158, 166, 166, 184, 184, 196, 196, 203, 203, 210, 210, 240, 240, 250, 250, 268, 268, 275, 275, 277, 277, 296, 296, 307, 307, 312, 312, 335, 335, 354, 354, 398, 398, 426, 426, 487, 487, 500, 500, 513, 513, 541, 541], "q = (0, 1/2, 1/2)": [65, 65, 72, 72, 84, 84, 96, 96, 108, 108, 124, 124, 156, 156, 156, 156, 161, 161, 174, 174, 185, 185, 212, 212, 216, 216, 223, 223, 237, 237, 240, 240, 251, 251, 257, 257, 292, 292, 294, 294, 307, 307, 310, 310, 336, 336, 339, 339, 395, 395, 413, 413, 475, 475, 491, 491, 544, 544, 544, 544], "q = (0, 1/2, 0)": [68, 68, 73, 73, 89, 89, 97, 97, 108, 108, 117, 117, 140, 140, 154, 154, 162, 162, 183, 183, 191, 191, 203, 203, 209, 209, 221, 221, 229, 229, 242, 242, 258, 258, 265, 265, 282, 282, 301, 301, 308, 308, 310, 310, 331, 331, 344, 344, 400, 400, 411, 411, 487, 487, 489, 489, 534, 534, 544, 544], "q = (1/2, 1/2, 1/2)": [68, 68, 72, 72, 85, 85, 114, 114, 121, 121, 124, 124, 124, 124, 144, 144, 159, 159, 161, 161, 183, 183, 186, 186, 204, 204, 215, 215, 236, 236, 248, 248, 256, 256, 276, 276, 281, 281, 296, 296, 316, 316, 322, 322, 326, 326, 362, 362, 390, 390, 441, 441, 483, 483, 492, 492, 515, 515, 539, 539]}, "dispersion_cm-1": {"(ζ, 0, 0)": {"ζ = 0": [0, 0, 0, 72, 77, 82, 89, 92, 120, 125, 136, 138, 140, 150, 151, 151, 168, 169, 170, 177, 183, 201, 204, 207, 209, 212, 214, 215, 221, 231, 238, 248, 252, 258, 265, 278, 280, 288, 290, 296, 298, 307, 314, 316, 331, 334, 353, 367, 383, 391, 395, 438, 479, 480, 489, 495, 513, 537, 539, 565], "ζ = 1/4*": [49, 54, 59, 72, 82, 91, 93, 103, 103, 109, 121, 123, 132, 151, 152, 155, 159, 166, 174, 181, 187, 194, 195, 196, 209, 219, 225, 230, 231, 234, 244, 245, 251, 251, 262, 275, 283, 286, 290, 293, 305, 305, 310, 315, 325, 339, 346, 363, 389, 399, 400, 425, 478, 479, 484, 499, 522, 539, 541, 558], "ζ = 1/2": [48, 66, 67, 78, 79, 86, 90, 94, 112, 115, 117, 132, 144, 144, 145, 154, 156, 162, 175, 180, 192, 193, 196, 204, 208, 210, 220, 225, 228, 242, 247, 248, 248, 249, 261, 267, 290, 292, 296, 298, 303, 304, 304, 307, 336, 339, 343, 353, 395, 401, 410, 411, 474, 475, 480, 493, 540, 544, 546, 546]}, "(0, ζ, 0)": {"ζ = 0": [0, 0, 0, 72, 74, 82, 89, 92, 120, 129, 136, 137, 140, 150, 151, 156, 162, 168, 169, 170, 183, 200, 203, 204, 209, 214, 215, 217, 221, 227, 239, 243, 251, 254, 272, 276, 278, 288, 296, 296, 307, 312, 314, 316, 332, 332, 347, 358, 383, 391, 395, 438, 474, 486, 495, 509, 510, 537, 539, 557], "ζ = 1/4*": [41, 44, 72, 78, 84, 85, 93, 96, 104, 112, 121, 122, 143, 144, 154, 158, 160, 167, 180, 183, 189, 194, 196, 202, 203, 210, 215, 217, 232, 234, 244, 246, 254, 259, 260, 274, 282, 283, 300, 301, 303, 306, 310, 318, 325, 339, 344, 350, 390, 399, 402, 421, 481, 487, 492, 502, 518, 538, 541, 553], "ζ = 1/2": [68, 68, 73, 73, 89, 89, 97, 97, 108, 108, 117, 117, 140, 140, 154, 154, 162, 162, 183, 183, 191, 191, 203, 203, 209, 209, 221, 221, 229, 229, 242, 242, 258, 258, 265, 265, 282, 282, 301, 301, 308, 308, 310, 310, 331, 331, 344, 344, 400, 400, 411, 411, 487, 487, 489, 489, 534, 534, 544, 544]}, "(0, 0, ζ)": {"ζ = 0": [0, 0, 0, 72, 82, 89, 92, 92, 120, 125, 136, 140, 148, 150, 151, 156, 168, 169, 170, 170, 177, 201, 204, 209, 212, 212, 214, 221, 223, 233, 238, 243, 252, 253, 265, 278, 284, 288, 290, 296, 304, 307, 314, 316, 332, 334, 349, 353, 383, 391, 395, 438, 480, 482, 495, 502, 513, 537, 539, 552], "ζ = 1/4*": [27, 31, 53, 67, 78, 78, 85, 93, 112, 128, 136, 140, 141, 155, 156, 158, 165, 170, 176, 179, 179, 197, 199, 205, 209, 210, 215, 222, 227, 232, 242, 243, 250, 251, 267, 278, 281, 286, 296, 300, 306, 310, 313, 315, 328, 331, 348, 352, 386, 393, 395, 427, 481, 482, 500, 502, 518, 537, 540, 548], "ζ = 1/2": [51, 51, 59, 59, 76, 76, 93, 93, 109, 109, 135, 135, 148, 148, 163, 163, 170, 170, 182, 182, 189, 189, 201, 201, 205, 205, 214, 214, 232, 232, 243, 243, 249, 249, 272, 272, 284, 284, 300, 300, 310, 310, 315, 315, 324, 324, 348, 348, 390, 390, 409, 409, 482, 482, 502, 502, 531, 531, 541, 541]}}, "density_of_states": {"bin_width_cm-1": 40, "percent_of_modes": [0, 6, 11, 10, 11, 11, 10, 13, 7, 3, 4, 2, 6, 6, 0]}, "mean_frequency_cm-1": 258, "mean_frequency_by_element_cm-1": {"Na": 196, "Ga": 262, "F": 288}, "debye_temperature_of_the_mean_frequency_K": 495, "widest_gap_cm-1": 33, "branch_groups": [{"branches": 48, "range_cm-1": [0, 368], "kinetic_energy_percent": {"F": 53, "Na": 37}}, {"branches": 4, "range_cm-1": [383, 441], "kinetic_energy_percent": {"F": 97}}, {"branches": 8, "range_cm-1": [474, 565], "kinetic_energy_percent": {"F": 81, "Ga": 18}}], "zero_point_energy_meV_per_atom": 48.0, "vibrational_free_energy_meV_per_atom": {"50 K": 48, "100 K": 45, "200 K": 33, "298 K": 11, "600 K": -96, "1000 K": -295}, "vibrational_entropy_J_per_K_mol_atoms": {"50 K": 1.9, "100 K": 7.0, "200 K": 17.3, "298 K": 25.3, "600 K": 41.4, "1000 K": 53.8}, "isochoric_heat_capacity_J_per_K_mol_atoms": {"50 K": 4.2, "100 K": 10.9, "200 K": 18.5, "298 K": 21.5, "600 K": 24.0, "1000 K": 24.6}, "isochoric_specific_heat_at_298_K_J_per_g_K": 0.851, "mean_on_site_force_constant_N_per_m": {"Na": 59, "Ga": 391, "F": 116}, "rms_displacement_along_one_axis_at_298_K_Å": {"Na": 0.126, "Ga": 0.085, "F": 0.126}, "rms_displacement_along_one_axis_at_0_K_Å": {"Na": 0.067, "Ga": 0.039, "F": 0.067}, "rms_displacement_by_axis_at_298_K_Å": {"Na": {"a": 0.124, "b": 0.114, "c": 0.138}, "Ga": {"a": 0.087, "b": 0.082, "c": 0.088}, "F": {"a": 0.126, "b": 0.122, "c": 0.131}}}, "ground_state": {"method": "r²SCAN", "program": "dft", "energy_above_hull_meV_per_atom": 0, "magnetic_order": "none"}, "notes_on_the_results": {"notes": ["The zone's boundary is listed only where a wave doubles the cell. The softest mode there has 74% of its kinetic energy on F and 26% on Na. F moves furthest."]}, "run_times": {"this_property": ["r²SCAN single point, 37 runs (20 atoms, 48 k-points): 15 to 24 s each on 4 vCPUs (AMD EPYC), summing to 13 min.", "r²SCAN single point, 109 runs (40 atoms, 24 k-points): 9 to 17 s each on 16 vCPUs (AMD EPYC), summing to 24 min.", "r²SCAN DFPT permittivity and Born charges with their ground state (20 atoms, 36 k-points, further k-points of its own for the field's response): 13 s on 16 vCPUs (AMD EPYC).", "phonopy, phonon spectrum and thermal properties from given force constants (20 atoms): 6 s on 4 vCPUs (AMD EPYC).", "phonopy, phonon density of states from given force constants (20 atoms): 3 s on 4 vCPUs (AMD EPYC).", "phonopy, phonon dispersion from given force constants (20 atoms): 2 s on 4 vCPUs (AMD EPYC).", "Together these used 7.2 vCPU-hours."]}}